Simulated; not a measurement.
{"formula": "K4MgF5", "space_group": "I4/m", "property": "magnetic ground state among collinear orders", "method": {"name": "r²SCAN", "program": "dft", "known_error": "On oxides and halides that come out as metals without a U in our tests, it told rightly whether a magnet has a net moment or is an antiferromagnet in 25 of 44, and gave moments to 32 of 38 that have no magnetic order. Its competing phases and elements may have used any of our builds. Put on one zero, their energies agreed within 0.13 meV per atom in nine of ten, but about one magnetic run in fifty ended in another state."}, "notes": ["This is the lowest state found from two collinear starts.", "Without a U, r²SCAN can turn an insulating oxide or halide with moments into a metal.", "r²SCAN can give a metal moments that are too large, or that the real one lacks, and can choose the wrong order."], "caution": "Some of these results are doubtful; see the notes after them.", "values": {"magnetic_order": "ferromagnetic", "kind_of_order_is_decided_in_this_method": false, "net_moment_μB_per_formula_unit": 0.44, "magnetisation_T": 0.026, "spin_polarisation_at_fermi_level_percent": -38}, "structure": {"cell": {"a": 9.965, "c": 3.974}, "sites": [["K", "8h", 0.2411, 0.414, 0], ["Mg", "2a", 0, 0, 0], ["F", "2b", 0, 0, 0.5], ["F", "8h", 0.0993, 0.1758, 0]], "relaxed_in": "r²SCAN", "starting_structure": "a calculated one from the Alexandria database"}, "ground_state": {"method": "r²SCAN", "program": "dft", "energy_above_hull_meV_per_atom": 51}, "notes_on_the_results": {"notes": ["The polarisation is averaged over about 0.1 eV, and is negative since it favours the minority spin.", "The magnetic order is undecided, since no order with opposed spins was tried. The values are for parallel spins. The moment lies between the atoms."]}}